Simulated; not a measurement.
{"formula": "C17H18O4S", "space_group": "P2_1", "property": "electric field gradients and quadrupole couplings", "method": {"name": "r²SCAN+rVV10", "program": "dft", "known_error": "In our tests on 74 crystals, 83 quadrupole couplings of various elements lay typically 10% from the measured ones, and within 25% four times in five, though small ones can be far off."}, "notes": ["The gradients are for atoms at rest. Vzz is the tensor's principal value of largest size. A coupling is the size of eQVzz/h, for the isotope's tabulated quadrupole moment Q (Stone, IAEA, INDC(NDS)-0833, 2021). A site's number counts its element's sites in the structure's order.", "Our tests had no ²H. Where water or a CH₃, NH₃ or NH₄ group turns, a measured coupling is an average, and can be far smaller.", "The remaining notes are on the crystal's structure and ground state.", "In a crystal of molecules, the gap in r²SCAN+rVV10 was typically 35 to 45% narrower than by G₀W₀ in our tests."], "caution": "Some of these results are doubtful; see the notes after them.", "structure": {"cell": {"a": 5.669, "b": 8.191, "c": 15.794, "beta": 92.43}, "sites": [["C", "2a", 0.0257, 0.0173, 0.4155], ["C", "2a", 0.0364, 0.2339, 0.9845], ["C", "2a", 0.057, 0.5, 0.6771], ["C", "2a", 0.1223, 0.3238, 0.6912], ["C", "2a", 0.1124, 0.4695, 0.438], ["C", "2a", 0.1369, 0.4358, 0.5248], ["C", "2a", 0.1294, 0.2407, 0.0671], ["C", "2a", 0.1601, 0.1489, 0.9243], ["C", "2a", 0.2746, 0.413, 0.3817], ["C", "2a", 0.3189, 0.3318, 0.5533], ["C", "2a", 0.3425, 0.2766, 0.6447], ["C", "2a", 0.3437, 0.165, 0.0901], ["C", "2a", 0.3728, 0.0704, 0.9454], ["C", "2a", 0.4647, 0.3182, 0.4115], ["C", "2a", 0.4625, 0.0787, 0.0283], ["C", "2a", 0.4463, 0.1769, 0.1786], ["C", "2a", 0.4823, 0.2753, 0.4964], ["H", "2a", 0.0352, 0.0443, 0.5843], ["H", "2a", 0.0267, 0.7467, 0.3296], ["H", "2a", 0.0402, 0.1463, 0.4324], ["H", "2a", 0.0837, 0.0354, 0.2817], ["H", "2a", 0.0346, 0.3056, 0.115], ["H", "2a", 0.1297, 0.7928, 0.0332], ["H", "2a", 0.2039, 0.967, 0.4237], ["H", "2a", 0.2115, 0.5762, 0.692], ["H", "2a", 0.2532, 0.444, 0.3151], ["H", "2a", 0.3615, 0.1432, 0.6459], ["H", "2a", 0.3349, 0.2505, 0.2183], ["H", "2a", 0.3784, 0.7328, 0.8205], ["H", "2a", 0.3722, 0.5178, 0.9545], ["H", "2a", 0.376, 0.6963, 0.4803], ["H", "2a", 0.4056, 0.7827, 0.2667], ["H", "2a", 0.4664, 0.0057, 0.8974], ["H", "2a", 0.4046, 0.7758, 0.6316], ["H", "2a", 0.467, 0.0564, 0.2077], ["O", "2a", 0.1321, -0.0039, 0.7783], ["O", "2a", 0.171, 0.2958, 0.7828], ["O", "2a", 0.2049, 0.6657, 0.1822], ["O", "2a", 0.4514, 0.8477, 0.3161], ["S", "2a", 0.0475, 0.1398, 0.8198]], "relaxed_in": "r²SCAN+rVV10", "starting_structure": "a measured one from the Crystallography Open Database"}, "values": {"sites": {"C1": {"Vzz_1e21_V_per_m2": 0.94, "asymmetry": 0.96}, "C2": {"Vzz_1e21_V_per_m2": 3.28, "asymmetry": 0.21}, "C3": {"Vzz_1e21_V_per_m2": -0.73, "asymmetry": 0.86}, "C4": {"Vzz_1e21_V_per_m2": 5.57, "asymmetry": 0.03}, "C5": {"Vzz_1e21_V_per_m2": 2.57, "asymmetry": 0.24}, "C6": {"Vzz_1e21_V_per_m2": 3.13, "asymmetry": 0.17}, "C7": {"Vzz_1e21_V_per_m2": 2.77, "asymmetry": 0.04}, "C8": {"Vzz_1e21_V_per_m2": -2.11, "asymmetry": 0.43}, "C9": {"Vzz_1e21_V_per_m2": 3.1, "asymmetry": 0.11}, "C10": {"Vzz_1e21_V_per_m2": 2.25, "asymmetry": 0.55}, "C11": {"Vzz_1e21_V_per_m2": 3.31, "asymmetry": 0.23}, "C12": {"Vzz_1e21_V_per_m2": 3.74, "asymmetry": 0.13}, "C13": {"Vzz_1e21_V_per_m2": 3.31, "asymmetry": 0.24}, "C14": {"Vzz_1e21_V_per_m2": 2.78, "asymmetry": 0.17}, "C15": {"Vzz_1e21_V_per_m2": 2.75, "asymmetry": 0.08}, "C16": {"Vzz_1e21_V_per_m2": 0.89, "asymmetry": 0.29}, "C17": {"Vzz_1e21_V_per_m2": 3.16, "asymmetry": 0.09}, "H1": {"Vzz_1e21_V_per_m2": 2.92, "asymmetry": 0.06, "isotope": "2H", "quadrupole_coupling_size_MHz": 0.202, "highest_NQR_line_MHz": 0.155}, "H2": {"Vzz_1e21_V_per_m2": 2.57, "asymmetry": 0.12, "isotope": "2H", "quadrupole_coupling_size_MHz": 0.177, "highest_NQR_line_MHz": 0.138}, "H3": {"Vzz_1e21_V_per_m2": 2.73, "asymmetry": 0.04, "isotope": "2H", "quadrupole_coupling_size_MHz": 0.189, "highest_NQR_line_MHz": 0.143}, "H4": {"Vzz_1e21_V_per_m2": 2.79, "asymmetry": 0.03, "isotope": "2H", "quadrupole_coupling_size_MHz": 0.193, "highest_NQR_line_MHz": 0.146}, "H5": {"Vzz_1e21_V_per_m2": 2.81, "asymmetry": 0.06, "isotope": "2H", "quadrupole_coupling_size_MHz": 0.194, "highest_NQR_line_MHz": 0.149}, "H6": {"Vzz_1e21_V_per_m2": 2.83, "asymmetry": 0.06, "isotope": "2H", "quadrupole_coupling_size_MHz": 0.195, "highest_NQR_line_MHz": 0.149}, "H7": {"Vzz_1e21_V_per_m2": 2.69, "asymmetry": 0.02, "isotope": "2H", "quadrupole_coupling_size_MHz": 0.186, "highest_NQR_line_MHz": 0.14}, "H8": {"Vzz_1e21_V_per_m2": 2.76, "asymmetry": 0.02, "isotope": "2H", "quadrupole_coupling_size_MHz": 0.191, "highest_NQR_line_MHz": 0.144}, "H9": {"Vzz_1e21_V_per_m2": 2.87, "asymmetry": 0.06, "isotope": "2H", "quadrupole_coupling_size_MHz": 0.198, "highest_NQR_line_MHz": 0.152}, "H10": {"Vzz_1e21_V_per_m2": 2.56, "asymmetry": 0.06, "isotope": "2H", "quadrupole_coupling_size_MHz": 0.177, "highest_NQR_line_MHz": 0.135}, "H11": {"Vzz_1e21_V_per_m2": 2.81, "asymmetry": 0.04, "isotope": "2H", "quadrupole_coupling_size_MHz": 0.194, "highest_NQR_line_MHz": 0.148}, "H12": {"Vzz_1e21_V_per_m2": 2.76, "asymmetry": 0.04, "isotope": "2H", "quadrupole_coupling_size_MHz": 0.19, "highest_NQR_line_MHz": 0.145}, "H13": {"Vzz_1e21_V_per_m2": 2.84, "asymmetry": 0.06, "isotope": "2H", "quadrupole_coupling_size_MHz": 0.196, "highest_NQR_line_MHz": 0.15}, "H14": {"Vzz_1e21_V_per_m2": 2.84, "asymmetry": 0.06, "isotope": "2H", "quadrupole_coupling_size_MHz": 0.196, "highest_NQR_line_MHz": 0.15}, "H15": {"Vzz_1e21_V_per_m2": 3.91, "asymmetry": 0.15, "isotope": "2H", "quadrupole_coupling_size_MHz": 0.27, "highest_NQR_line_MHz": 0.212}, "H16": {"Vzz_1e21_V_per_m2": 2.85, "asymmetry": 0.06, "isotope": "2H", "quadrupole_coupling_size_MHz": 0.197, "highest_NQR_line_MHz": 0.151}, "H17": {"Vzz_1e21_V_per_m2": 2.91, "asymmetry": 0.07, "isotope": "2H", "quadrupole_coupling_size_MHz": 0.201, "highest_NQR_line_MHz": 0.154}, "H18": {"Vzz_1e21_V_per_m2": 2.71, "asymmetry": 0.03, "isotope": "2H", "quadrupole_coupling_size_MHz": 0.187, "highest_NQR_line_MHz": 0.142}, "O1": {"Vzz_1e21_V_per_m2": 11.7, "asymmetry": 0.14, "Vzz_axis": "towards a neighbouring S", "isotope": "17O", "quadrupole_coupling_size_MHz": 7.25, "highest_NQR_line_MHz": 2.17}, "O2": {"Vzz_1e21_V_per_m2": 16.2, "asymmetry": 0.97, "Vzz_axis": "at 35° to its shortest bond (to C)", "isotope": "17O", "quadrupole_coupling_size_MHz": 10.1, "highest_NQR_line_MHz": 2.67}, "O3": {"Vzz_1e21_V_per_m2": 12.0, "asymmetry": 0.15, "Vzz_axis": "towards a neighbouring S", "isotope": "17O", "quadrupole_coupling_size_MHz": 7.44, "highest_NQR_line_MHz": 2.22}, "O4": {"Vzz_1e21_V_per_m2": -16.8, "asymmetry": 0.95, "Vzz_axis": "at 89° to the line to its nearest atom, an H", "isotope": "17O", "quadrupole_coupling_size_MHz": 10.4, "highest_NQR_line_MHz": 2.77}, "S": {"Vzz_1e21_V_per_m2": 6.98, "asymmetry": 0.28, "isotope": "33S", "quadrupole_coupling_size_MHz": 11.7, "highest_NQR_line_MHz": 5.93}}}, "ground_state": {"method": "r²SCAN+rVV10", "program": "dft", "energy_above_hull_meV_per_atom": 180, "magnetic_order": "none"}, "notes_on_the_results": {"notes": ["By Löwdin's projections, O2's p orbital along the axis of Vzz holds 1.31 electrons, and the two across it 1.75 each on average; O3's p orbital along the axis of Vzz holds 1.45 electrons, and the two across it 1.76 each on average; O4's p orbital along the axis of Vzz holds 1.91 electrons, and the two across it 1.49 each on average. These counts move charge from anions to cations, so they compare only between sites with like neighbours, and to about 0.03 electron. In our tests such counts followed large changes of a gradient, but not always those of about 10%.", "Where the asymmetry is near 1, Vzz's sign and axis say little.", "The remaining notes are on the crystal's structure and ground state.", "Its volume ends 7% smaller than in the measured structure from which it began. The calculation leaves out thermal and zero-point expansion."]}, "run_times": {"this_property": ["r²SCAN+rVV10 single point with electric field gradients (80 atoms, 60 k-points): 45 s on 16 vCPUs (Intel Xeon).", "r²SCAN+rVV10 single point (80 atoms, 60 k-points): 46 s on 16 vCPUs (AMD EPYC).", "Together these used 24 vCPU-minutes."]}}